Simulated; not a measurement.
{"formula": "CdAlSbS", "space_group": "R3m", "property": "point defect", "of": {"defect": "Ni on Al's site"}, "method": {"name": "HSE06 supercell at one k-point, with the atoms held where r²SCAN+rVV10 left them after a search in PBEsol, and corrected for its size", "program": "VASP 6.6.1, with our DFT code for the band gap and the permittivities, and pydefect 0.10.1 for the correction", "known_error": "Twelve levels of V to Ni in five semiconductors, none an oxide or halide, lay 0.2 eV too near the valence band on average and up to 0.75."}, "notes": ["Charges from +1 to −3 were calculated, in a supercell of 48 atoms whose images lie 11.2 Å apart. There, at one mean-value k-point, away from Γ, VASP relaxed 26 defect structures with PBEsol, and then, with r²SCAN+rVV10, the best at each charge that the defect held. A relaxation stops, often at its first step in the second functional, once it is predicted to gain under 4 meV more in the first or 8 meV in the second, and that gain is counted. One that runs out of steps may have up to 50 meV left. The size correction (after Kumagai and Oba) uses a static permittivity of 10.4 to 10.7 by axis.", "Where Ni has a partly filled d or f shell, its levels are less sure, since its structures and spins come from semilocal functionals, and a hybrid too can misplace such a shell.", "Only the nearest neighbours are listed, so longer bonds may be left out.", "The remaining notes are on the crystal's structure and ground state.", "Without spin–orbit coupling, a narrow gap in r²SCAN+rVV10 of a compound of Sb, Te, Hg or Tl can be too wide as well as too narrow.", "With spin–orbit coupling a gap in r²SCAN+rVV10 is usually too narrow, so it needn't be nearer the real one than the gap without."], "values": {"host_band_gap_eV": 1.05, "stable_charges": [0, -1], "transition_levels": [{"charges": "0/-1", "above_valence_band_eV": 0.38, "below_conduction_band_eV": 0.67}]}, "structure": {"cell": {"a": 4.267, "c": 20.548}, "sites": [["Cd", "3a", 0, 0, 0], ["Al", "3a", 0, 0, 0.4883], ["Sb", "3a", 0, 0, 0.8657], ["S", "3a", 0, 0, 0.3769]], "relaxed_in": "r²SCAN+rVV10", "starting_structure": "a calculated one, made by putting other elements into a structure from the Materials Project or the Crystallography Open Database and relaxing it with the learned potential PET-OMat"}, "ground_state": {"method": "r²SCAN+rVV10", "program": "our DFT code", "energy_above_hull_meV_per_atom": 36, "magnetic_order": "none"}, "notes_on_the_results": {"notes": ["VASP then ran HSE06 on four of the defect's structures and on the perfect cell, with the atoms held. Those are the states that were stable in r²SCAN or might become so, with any other spin that lay lowest in PBEsol but that neither of the two could hold, and the hybrid hasn't tested any other charge. The valence-band top is the perfect cell's highest level, moved by r²SCAN's step from its k-point to the true top, and the gap of 1.0 eV is HSE06's by our DFT code. These values leave out spin–orbit coupling, which narrows the ground state's gap by 0.20 eV.", "As the Fermi level rises through the gap, the defect's charge goes from 0 to −1. (0/−1) lies 0.38 eV above the valence-band top and 0.67 eV below the conduction-band bottom. No positive state was found to be stable in the gap (though the crossing (+1/0) lies only 0.50 eV inside the valence band).", "Counting from the valence-band top, the study from r²SCAN+rVV10's energies, in the same gap, has (0/−1) at 0.57 eV.", "At a charge of −1, with two unpaired electrons and 83% of the atoms' spin on one Ni, it has 1 S at 2.18 Å and 3 Sb at 2.54 Å, where Al had 1 S at 2.29 Å and 3 Sb at 2.62 Å, and lies 0.3 Å off the site. At a charge of 0, with one unpaired electron and 81% of the atoms' spin on one Ni, it has 1 S at 2.16 Å and 3 Sb at 2.50 to 2.54 Å, where Al had 1 S at 2.29 Å and 3 Sb at 2.62 Å, and lies 0.3 Å off the site."]}, "run_times": {"this_property": ["Our DFT code, r²SCAN single point, 2 runs (4 atoms): 5 s (108 k-points) and 8 s (392 k-points) on 4 vCPUs.", "Our DFT code, r²SCAN single point with band energies, 4 runs (4 atoms, 242 k-points): from 4 s (bands at 12 k-points) to 12 s (bands at 150 k-points) on 4 vCPUs, summing to 28 s.", "Our DFT code, HSE06 single point with band energies (4 atoms, 196 k-points, bands at 1 k-point): 20 s on 16 vCPUs (AMD EPYC 9R45).", "Our DFT code, r²SCAN single point with band energies (4 atoms, 196 k-points, bands at 4 k-points): 3 s on 4 vCPUs (Intel Xeon 6975P-C).", "Our DFT code, r²SCAN DFPT Γ-point phonons, permittivity and Born charges with their ground state (4 atoms, 392 k-points, further k-points of its own for the field's response): 3.9 min on 4 vCPUs (Intel Xeon Platinum 8259CL).", "pydefect, finite-size charge corrections, 30 runs: 1 to 4 s each on 4 vCPUs, summing to 80 s.", "Its runs, timed or not, include those on the perfect crystal, and the semilocal search for the defect's structures."]}}